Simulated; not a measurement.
{"formula": "Bi2Pt2O7", "space_group": "Fd-3m", "property": "point defect", "of": {"defect": "Sn on Bi's site"}, "method": {"name": "r²SCAN supercell at one k-point, searched from several starting structures in PBEsol, relaxed in VASP, given its energies by single points in our DFT code, corrected for its size, and set against HSE06's band edges", "program": "VASP 6.6.1 for the supercells' structures, with our DFT code for their energies, our DFT code for the band edges and the permittivity, and pydefect 0.10.1 for the correction", "known_error": "Twenty donors' levels were 0.15 eV from measured ones on average, but the seven deeper than 0.1 eV were 0.4 off and the worst 1.4; formation energies were 0.5 eV off for Schottky and Frenkel pairs, nearly all in halides, and a like calculation of neutral oxygen vacancies was 0.8 eV off. All those tests but the oxygen vacancies' had VASP's energies for the supercells, and not our DFT code's. The cells weren't relaxed again in our DFT code, which would usually change the energies only slightly."}, "notes": ["Charges from +1 to −1 were calculated, in a supercell of 88 atoms whose images lie 10.4 Å apart. There, at one mean-value k-point, away from Γ, VASP relaxed eight defect structures with PBEsol, and then, with r²SCAN, the best at each charge that the defect held. A relaxation stops, often at its first step in the second functional, once it is predicted to gain under 4 meV more in the first or 8 meV in the second, and that gain is counted. One that runs out of steps may have up to 50 meV left. The size correction (after Kumagai and Oba) uses a static permittivity of 34.", "Only the nearest neighbours are listed, so longer bonds may be left out.", "The remaining notes are on the crystal's structure and ground state.", "The ground state's two gaps alone don't show whether spin–orbit coupling has inverted the bands.", "With spin–orbit coupling a gap in r²SCAN is usually too narrow, unless the bands are inverted, so it needn't be nearer the real one than the gap without."], "caution": "Some of these results are doubtful; see the notes after them.", "structure": {"origin_choice": 2, "cell": {"a": 10.423}, "sites": [["Bi", "16c", 0, 0, 0], ["Pt", "16d", 0.5, 0.5, 0.5], ["O", "8a", 0.125, 0.125, 0.125], ["O", "48f", 0.4183, 0.125, 0.125]], "relaxed_in": "r²SCAN", "starting_structure": "a calculated one from the Materials Project"}, "values": {"host_band_gap_eV": 2.09, "stable_charges": [1, 0], "further_charges_may_be_stable": true, "transition_levels": [{"charges": "+1/0", "above_valence_band_eV": null, "below_conduction_band_eV": null}], "formation_energy_with_fermi_level_at_valence_band_top_eV": {"+1": -0.19, "0": null}, "formation_energy_with_fermi_level_in_mid_gap_eV": 0.85, "growth_for_these_energies": {"chemical_potentials_from_elements_at_0_K_eV": {"Sn": -3.61, "Bi": -1.58}, "in_equilibrium_with": ["the phases into which the crystal would decompose, in its place", "solid Bi₂O₃ from the Materials Project", "solid BiPt₂O₄ from our own calculations", "solid Bi₃Pt₃O₁₁ from the Materials Project", "solid Bi₂Sn₂O₇ from OQMD"]}, "unpaired_electrons": {"+1": 0, "0": 1}}, "ground_state": {"method": "r²SCAN", "program": "our DFT code", "energy_above_hull_meV_per_atom": 11, "magnetic_order": "none"}, "notes_on_the_results": {"notes": ["Aligned by the mean electrostatic potential, HSE06's valence-band top lies 0.71 eV below r²SCAN's, and its conduction-band bottom 0.39 eV above r²SCAN's, whose gap is 0.99 eV with the supercell's settings. These values leave out spin–orbit coupling, which narrows the ground state's gap by 0.25 eV. Unless it is said below, a deep level stays put while those edges move, so its depth changes by that edge's shift.", "The formation energies and levels are from single points in our DFT code with r²SCAN, at the same k-point, on the structures that VASP relaxed: the perfect cell's and the defect's at a charge of +1, and also as the trapped electron distorts it. The elements' energies are our DFT code's too, as the chemical potentials are. The structures, the spins and the orbitals that decide which states count are VASP's. So are r²SCAN's own gap and band edges above.", "It isn't known whether the defect can turn negative.", "At a charge of +1, it has 7 O at 1.95 to 2.67 Å, where Bi had 8 O at 2.26 to 2.54 Å (of which 1 O is now 2.76 Å away), and lies 0.3 Å off the site. At a charge of 0 the defect has the localised electron. 47% of its orbital is on one Pt, with 22% in all on two O nearby. The Pt's 6 bonds to O, of 2.04 Å, lengthen by between 0.01 and 0.15 Å.", "By these energies the crystal can't form from O₂ at 1000 K and 1 bar (−1.10 eV for O), so, of the growths that its competing phases allow, the one that needs the least of that gas is taken, whether or not it is the best. These energies put the crystal 11 meV per atom above its competing phases of other formulas, which is within the functional's error, so it is taken as level with them, which narrows the chemical potentials' range or fixes them.", "These further numbers aren't settled. The distortion that traps the electron costs 0.62 eV, so that its light would peak at 1.20 eV.", "At a charge of 0 the electron is loosely trapped. In our tests such ones came out up to 1.1 eV deeper than in HSE06, so that charge's energy and levels aren't settled.", "These numbers aren't settled, and are only for information. With the Fermi level at the valence-band top, the formation energy came out at 1.63 eV at a charge of 0. A localised carrier's energy is from an orbital of the distorted cell without it, and moves with its band edge from r²SCAN to HSE06. Counted from the valence-band top, the runs put the level (+1/0) at 1.82 eV.", "With the Fermi level less than 0.19 eV above the valence-band top its energy is below zero, so it would form until it had pushed the Fermi level back.", "The remaining notes are on the crystal's structure and ground state.", "In our tests on compounds of Rh, Ir, Pd, Pt or Au with oxygen or a halogen, so narrow a gap in r²SCAN was typically 45 to 65% narrower than HSE06's, which may itself be too wide."]}, "run_times": {"this_property": ["Our DFT code, HSE06 single point (22 atoms, 4×4×4 k-mesh): 23 s on 16 vCPUs (AMD EPYC).", "Our DFT code, r²SCAN single point with band energies (22 atoms, 4×4×4 k-mesh, bands at 4 k-points): 14 s on 4 vCPUs (Intel Xeon).", "Our DFT code, r²SCAN DFPT Γ-point phonons, permittivity and Born charges with their ground state (22 atoms, 5×5×5 k-mesh, further k-points of its own for the field's response): 86 s on 16 vCPUs (AMD EPYC).", "Our DFT code, r²SCAN DFPT Γ-point phonons with their ground state (22 atoms, 7×7×7 k-mesh): 2.9 min on 16 vCPUs (AMD EPYC).", "pydefect, finite-size charge corrections, 15 runs: 2 to 5 s each on 4 vCPUs (AMD EPYC), summing to 41 s.", "Our DFT code, r²SCAN single point, 3 runs (88 atoms, 1 k-point): from 21 s to 52 s (charged cell) on 4 vCPUs (Intel Xeon), summing to 1.9 min.", "Our DFT code, r²SCAN single point with band energies (22 atoms, 4×4×4 k-mesh, bands at 14 k-points): 17 s on 4 vCPUs (Intel Xeon).", "Its runs, timed or not, include those on the perfect crystal, and any on an element, but not those behind its hull of competing phases."]}}